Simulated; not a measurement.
{"series": "A free film of wurtzite (P6₃mc) ZnO with (10-10) faces, 6 layers of cations thick, in a 2×1 cell, at its crystal's own lattice, with n × (NH3 taken up) on each face of the cell", "what_changes": "the number n", "about": "These values are gathered from the members' own records, and the series may have further members that aren't given here. A pair of members is compared in the methods that have both. The methods disagree on it if two put it in opposite orders, each by more than any stated margin, and it's otherwise too close to tell if one is within that margin. Signs are counted likewise. A percentage is null where the mean size is within the margin. Agreement between methods doesn't show that they're right.", "quantities": [{"quantity": "the mean surface energy of its two faces, against free NH3 at 0 K, in J/m²", "methods_and_checks": ["Single points, in VASP unless another code is named, on r²SCAN+rVV10 structures that the learned potential PET-MAD searched, at 0 K with static nuclei. One-shot HSE06 is HSE06's energy and levels on r²SCAN+rVV10's orbitals, without self-consistency. r²SCAN+rVV10's adsorption energies of water, with no vibrations, against 10 heats measured on oxides' powders: 39% off on average (our mark is 25%), and 10 are too large in size; the changes between them are 59% off (mark 50%), and 26 of 33 go the right way. This missed our marks. r²SCAN+rVV10's adsorption energies of water and ammonia, with no vibrations, against 6 from thermal desorption off single faces of TiO2 and MgO: 24% off on average (our mark is 25%), and 5 are too large in size; the changes between them are 40% off (mark 50%), and 6 of 6 go the right way. This met our marks. r²SCAN+rVV10's surface energies with water, against 7 measured on powders: 62% off on average (our mark is 25%), and 0 are too large in size; the changes between them are 92% off (mark 50%), and 13 of 17 go the right way. This missed our marks. A search with twice the effort, from another seed, found a lower form, by over 0.02 J/m², in 3 of 34 films with an ending or moved ions that keep their phase. The largest gain was 0.09 J/m², or 8% of their mean surface energy. The records give the forms so found, but a film with no such start may have missed as much."], "members": [{"member": "n = 1", "r²SCAN+rVV10": 0.628, "r²SCAN": 0.517, "PBEsol": 0.385, "LDA": 0.376, "one-shot HSE06": 0.474}, {"member": "n = 2", "note": "It lies on another cut of the crystal than the one that breaks the fewest bonds, on which it ended higher or left its phase. Its cut leaves part of a rumpled layer on each face, so each of its layers here joins parts of two. Like films may lie on either cut, and a difference between them can be mainly due to that. The bare film that its change counts from lies on another cut of the crystal, so that change includes rearranging the film from one cut to the other.", "r²SCAN+rVV10": 0.016, "r²SCAN": -0.025, "PBEsol": -0.115, "LDA": -0.291, "one-shot HSE06": -0.05}], "agreement": {"margin": 0.02, "all methods": {"on_each_member's_sign": {"agree": 1, "disagree": 0, "too_close_to_tell": 1}, "on_each_pair's_order": {"agree": 1, "disagree": 0}}, "r²SCAN against r²SCAN+rVV10": {"on_each_member's_sign": {"agree": 1, "disagree": 0, "too_close_to_tell": 1}, "on_each_pair's_order": {"agree": 1, "disagree": 0}, "mean_difference": -0.076, "mean_absolute_difference_as_percent_of_the_mean_size": 23.6, "mean_absolute_difference_in_changes_between_members_as_percent_of_their_mean_size": 11.4}, "PBEsol against r²SCAN+rVV10": {"on_each_member's_sign": {"agree": 1, "disagree": 0, "too_close_to_tell": 1}, "on_each_pair's_order": {"agree": 1, "disagree": 0}, "mean_difference": -0.187, "mean_absolute_difference_as_percent_of_the_mean_size": 58.1, "mean_absolute_difference_in_changes_between_members_as_percent_of_their_mean_size": 18.3}, "LDA against r²SCAN+rVV10": {"on_each_member's_sign": {"agree": 1, "disagree": 0, "too_close_to_tell": 1}, "on_each_pair's_order": {"agree": 1, "disagree": 0}, "mean_difference": -0.279, "mean_absolute_difference_as_percent_of_the_mean_size": 86.8, "mean_absolute_difference_in_changes_between_members_as_percent_of_their_mean_size": 9.0}, "one-shot HSE06 against r²SCAN+rVV10": {"on_each_member's_sign": {"agree": 1, "disagree": 0, "too_close_to_tell": 1}, "on_each_pair's_order": {"agree": 1, "disagree": 0}, "mean_difference": -0.11, "mean_absolute_difference_as_percent_of_the_mean_size": 34.2, "mean_absolute_difference_in_changes_between_members_as_percent_of_their_mean_size": 14.4}}}, {"quantity": "the film's energy over the compound's usual crystal, against free NH3 at 0 K, in meV per cation", "methods_and_checks": ["Single points, in VASP unless another code is named, on r²SCAN+rVV10 structures that the learned potential PET-MAD searched, at 0 K with static nuclei. One-shot HSE06 is HSE06's energy and levels on r²SCAN+rVV10's orbitals, without self-consistency. r²SCAN+rVV10's adsorption energies of water, with no vibrations, against 10 heats measured on oxides' powders: 39% off on average (our mark is 25%), and 10 are too large in size; the changes between them are 59% off (mark 50%), and 26 of 33 go the right way. This missed our marks. r²SCAN+rVV10's adsorption energies of water and ammonia, with no vibrations, against 6 from thermal desorption off single faces of TiO2 and MgO: 24% off on average (our mark is 25%), and 5 are too large in size; the changes between them are 40% off (mark 50%), and 6 of 6 go the right way. This met our marks. r²SCAN+rVV10's surface energies with water, against 7 measured on powders: 62% off on average (our mark is 25%), and 0 are too large in size; the changes between them are 92% off (mark 50%), and 13 of 17 go the right way. This missed our marks. A search with twice the effort, from another seed, found a lower form, by over 0.02 J/m², in 3 of 34 films with an ending or moved ions that keep their phase. The largest gain was 0.09 J/m², or 8% of their mean surface energy. The records give the forms so found, but a film with no such start may have missed as much."], "members": [{"member": "n = 1", "r²SCAN+rVV10": 109.8, "r²SCAN": 90.3, "PBEsol": 67.3, "LDA": 65.7, "one-shot HSE06": 82.8}, {"member": "n = 2", "note": "It lies on another cut of the crystal than the one that breaks the fewest bonds, on which it ended higher or left its phase. Its cut leaves part of a rumpled layer on each face, so each of its layers here joins parts of two. Like films may lie on either cut, and a difference between them can be mainly due to that. The bare film that its change counts from lies on another cut of the crystal, so that change includes rearranging the film from one cut to the other.", "r²SCAN+rVV10": 2.8, "r²SCAN": -4.3, "PBEsol": -20.1, "LDA": -50.9, "one-shot HSE06": -8.8}], "agreement": {"margin": 3.0, "all methods": {"on_each_member's_sign": {"agree": 1, "disagree": 0, "too_close_to_tell": 1}, "on_each_pair's_order": {"agree": 1, "disagree": 0}}, "r²SCAN against r²SCAN+rVV10": {"on_each_member's_sign": {"agree": 1, "disagree": 0, "too_close_to_tell": 1}, "on_each_pair's_order": {"agree": 1, "disagree": 0}, "mean_difference": -13.3, "mean_absolute_difference_as_percent_of_the_mean_size": 23.6, "mean_absolute_difference_in_changes_between_members_as_percent_of_their_mean_size": 11.6}, "PBEsol against r²SCAN+rVV10": {"on_each_member's_sign": {"agree": 1, "disagree": 0, "too_close_to_tell": 1}, "on_each_pair's_order": {"agree": 1, "disagree": 0}, "mean_difference": -32.7, "mean_absolute_difference_as_percent_of_the_mean_size": 58.1, "mean_absolute_difference_in_changes_between_members_as_percent_of_their_mean_size": 18.3}, "LDA against r²SCAN+rVV10": {"on_each_member's_sign": {"agree": 1, "disagree": 0, "too_close_to_tell": 1}, "on_each_pair's_order": {"agree": 1, "disagree": 0}, "mean_difference": -48.9, "mean_absolute_difference_as_percent_of_the_mean_size": 86.9, "mean_absolute_difference_in_changes_between_members_as_percent_of_their_mean_size": 9.0}, "one-shot HSE06 against r²SCAN+rVV10": {"on_each_member's_sign": {"agree": 1, "disagree": 0, "too_close_to_tell": 1}, "on_each_pair's_order": {"agree": 1, "disagree": 0}, "mean_difference": -19.3, "mean_absolute_difference_as_percent_of_the_mean_size": 34.3, "mean_absolute_difference_in_changes_between_members_as_percent_of_their_mean_size": 14.4}}}, {"quantity": "the film's gap, in eV", "methods_and_checks": ["Single points, in VASP unless another code is named, on r²SCAN+rVV10 structures that the learned potential PET-MAD searched, at 0 K with static nuclei. One-shot HSE06 is HSE06's energy and levels on r²SCAN+rVV10's orbitals, without self-consistency. The crystals' ionisation energies in HSE06, one-shot or self-consistent, against 9 from photoemission on oxides and GaN: 7% off on average (our mark is 10%), and 3 are too large in size; the changes between them are 71% off (mark 50%), and 24 of 27 go the right way. This missed our marks. A search with twice the effort, from another seed, found a lower form, by over 0.02 J/m², in 3 of 34 films with an ending or moved ions that keep their phase. The largest gain was 0.09 J/m², or 8% of their mean surface energy. The records give the forms so found, but a film with no such start may have missed as much. With hydrogen on the faces, the levels depend on which of several nearly tied arrangements is lowest. In 33 of our first 94 watered films with several forms, those within 0.1 eV of each other differed by over 0.5 eV in the vacuum's step, and by up to 1.9 eV, or 30% of an ionisation energy. One-shot gaps are wider than self-consistent ones by 10% in TiO2, 32% in CeO2, and within 5% of them in our other compounds that had both."], "members": [{"member": "n = 1", "r²SCAN+rVV10": 1.31, "one-shot HSE06": 2.65}, {"member": "n = 2", "note": "It lies on another cut of the crystal than the one that breaks the fewest bonds, on which it ended higher or left its phase. Its cut leaves part of a rumpled layer on each face, so each of its layers here joins parts of two. Like films may lie on either cut, and a difference between them can be mainly due to that. The bare film that its change counts from lies on another cut of the crystal, so that change includes rearranging the film from one cut to the other.", "r²SCAN+rVV10": 1.56, "one-shot HSE06": 2.92}], "agreement": {"margin": 0.05, "one-shot HSE06 against r²SCAN+rVV10": {"on_each_member's_sign": {"agree": 2, "disagree": 0}, "on_each_pair's_order": {"agree": 1, "disagree": 0}, "mean_difference": 1.35, "mean_absolute_difference_as_percent_of_the_mean_size": 94.1, "mean_absolute_difference_in_changes_between_members_as_percent_of_their_mean_size": 8.0}}}, {"quantity": "the crystal's ionisation energy through the film's faces, as their mean, in eV", "methods_and_checks": ["Single points, in VASP unless another code is named, on r²SCAN+rVV10 structures that the learned potential PET-MAD searched, at 0 K with static nuclei. One-shot HSE06 is HSE06's energy and levels on r²SCAN+rVV10's orbitals, without self-consistency. The crystals' ionisation energies in HSE06, one-shot or self-consistent, against 9 from photoemission on oxides and GaN: 7% off on average (our mark is 10%), and 3 are too large in size; the changes between them are 71% off (mark 50%), and 24 of 27 go the right way. This missed our marks. A search with twice the effort, from another seed, found a lower form, by over 0.02 J/m², in 3 of 34 films with an ending or moved ions that keep their phase. The largest gain was 0.09 J/m², or 8% of their mean surface energy. The records give the forms so found, but a film with no such start may have missed as much. With hydrogen on the faces, the levels depend on which of several nearly tied arrangements is lowest. In 33 of our first 94 watered films with several forms, those within 0.1 eV of each other differed by over 0.5 eV in the vacuum's step, and by up to 1.9 eV, or 30% of an ionisation energy. One-shot gaps are wider than self-consistent ones by 10% in TiO2, 32% in CeO2, and within 5% of them in our other compounds that had both."], "members": [{"member": "n = 1", "r²SCAN+rVV10": 4.07, "one-shot HSE06": 5.13}, {"member": "n = 2", "note": "It lies on another cut of the crystal than the one that breaks the fewest bonds, on which it ended higher or left its phase. Its cut leaves part of a rumpled layer on each face, so each of its layers here joins parts of two. Like films may lie on either cut, and a difference between them can be mainly due to that. The bare film that its change counts from lies on another cut of the crystal, so that change includes rearranging the film from one cut to the other.", "r²SCAN+rVV10": 4.0, "one-shot HSE06": 5.06}], "agreement": {"margin": 0.05, "one-shot HSE06 against r²SCAN+rVV10": {"on_each_member's_sign": {"agree": 2, "disagree": 0}, "on_each_pair's_order": {"agree": 1, "disagree": 0}, "mean_difference": 1.06, "mean_absolute_difference_as_percent_of_the_mean_size": 26.3, "mean_absolute_difference_in_changes_between_members_as_percent_of_their_mean_size": 0.0}}}, {"quantity": "the energy of the change from the bare film, against free NH3 at 0 K, in eV for each (NH3 taken up)", "methods_and_checks": ["Single points, in VASP unless another code is named, on r²SCAN+rVV10 structures that the learned potential PET-MAD searched, at 0 K with static nuclei. One-shot HSE06 is HSE06's energy and levels on r²SCAN+rVV10's orbitals, without self-consistency. r²SCAN+rVV10's adsorption energies of water, with no vibrations, against 10 heats measured on oxides' powders: 39% off on average (our mark is 25%), and 10 are too large in size; the changes between them are 59% off (mark 50%), and 26 of 33 go the right way. This missed our marks. r²SCAN+rVV10's adsorption energies of water and ammonia, with no vibrations, against 6 from thermal desorption off single faces of TiO2 and MgO: 24% off on average (our mark is 25%), and 5 are too large in size; the changes between them are 40% off (mark 50%), and 6 of 6 go the right way. This met our marks. r²SCAN+rVV10's surface energies with water, against 7 measured on powders: 62% off on average (our mark is 25%), and 0 are too large in size; the changes between them are 92% off (mark 50%), and 13 of 17 go the right way. This missed our marks. A search with twice the effort, from another seed, found a lower form, by over 0.02 J/m², in 3 of 34 films with an ending or moved ions that keep their phase. The largest gain was 0.09 J/m², or 8% of their mean surface energy. The records give the forms so found, but a film with no such start may have missed as much."], "members": [{"member": "n = 1", "r²SCAN+rVV10": -1.393, "r²SCAN": -1.259, "PBEsol": -1.288, "LDA": -1.589, "one-shot HSE06": -1.122}, {"member": "n = 2", "note": "It lies on another cut of the crystal than the one that breaks the fewest bonds, on which it ended higher or left its phase. Its cut leaves part of a rumpled layer on each face, so each of its layers here joins parts of two. Like films may lie on either cut, and a difference between them can be mainly due to that. The bare film that its change counts from lies on another cut of the crystal, so that change includes rearranging the film from one cut to the other.", "r²SCAN+rVV10": -1.339, "r²SCAN": -1.198, "PBEsol": -1.169, "LDA": -1.494, "one-shot HSE06": -1.111}], "agreement": {"margin": 0.03, "all methods": {"on_each_member's_sign": {"agree": 2, "disagree": 0}, "on_each_pair's_order": {"agree": 0, "disagree": 0, "too_close_to_tell": 1}}, "r²SCAN against r²SCAN+rVV10": {"on_each_member's_sign": {"agree": 2, "disagree": 0}, "on_each_pair's_order": {"agree": 1, "disagree": 0}, "mean_difference": 0.138, "mean_absolute_difference_as_percent_of_the_mean_size": 10.1, "mean_absolute_difference_in_changes_between_members_as_percent_of_their_mean_size": 13.0}, "PBEsol against r²SCAN+rVV10": {"on_each_member's_sign": {"agree": 2, "disagree": 0}, "on_each_pair's_order": {"agree": 1, "disagree": 0}, "mean_difference": 0.137, "mean_absolute_difference_as_percent_of_the_mean_size": 10.1, "mean_absolute_difference_in_changes_between_members_as_percent_of_their_mean_size": 120.4}, "LDA against r²SCAN+rVV10": {"on_each_member's_sign": {"agree": 2, "disagree": 0}, "on_each_pair's_order": {"agree": 1, "disagree": 0}, "mean_difference": -0.175, "mean_absolute_difference_as_percent_of_the_mean_size": 12.8, "mean_absolute_difference_in_changes_between_members_as_percent_of_their_mean_size": 75.9}, "one-shot HSE06 against r²SCAN+rVV10": {"on_each_member's_sign": {"agree": 2, "disagree": 0}, "on_each_pair's_order": {"agree": 0, "disagree": 0, "too_close_to_tell": 1}, "mean_difference": 0.249, "mean_absolute_difference_as_percent_of_the_mean_size": 18.3, "mean_absolute_difference_in_changes_between_members_as_percent_of_their_mean_size": 79.6}}}, {"quantity": "the mean surface stress, in N/m", "methods_and_checks": ["Single points, in VASP unless another code is named, on r²SCAN+rVV10 structures that the learned potential PET-MAD searched, at 0 K with static nuclei. One-shot HSE06 is HSE06's energy and levels on r²SCAN+rVV10's orbitals, without self-consistency. It hasn't been checked against measurements. A search with twice the effort, from another seed, found a lower form, by over 0.02 J/m², in 3 of 34 films with an ending or moved ions that keep their phase. The largest gain was 0.09 J/m², or 8% of their mean surface energy. The records give the forms so found, but a film with no such start may have missed as much."], "members": [{"member": "n = 1", "r²SCAN+rVV10": -0.48}, {"member": "n = 2", "note": "It lies on another cut of the crystal than the one that breaks the fewest bonds, on which it ended higher or left its phase. Its cut leaves part of a rumpled layer on each face, so each of its layers here joins parts of two. Like films may lie on either cut, and a difference between them can be mainly due to that. The bare film that its change counts from lies on another cut of the crystal, so that change includes rearranging the film from one cut to the other.", "r²SCAN+rVV10": -0.09}]}, {"quantity": "the polar shift in the film's middle, as a percentage of the crystal's", "methods_and_checks": ["Single points, in VASP unless another code is named, on r²SCAN+rVV10 structures that the learned potential PET-MAD searched, at 0 K with static nuclei. One-shot HSE06 is HSE06's energy and levels on r²SCAN+rVV10's orbitals, without self-consistency. It hasn't been checked against measurements. A search with twice the effort, from another seed, found a lower form, by over 0.02 J/m², in 3 of 34 films with an ending or moved ions that keep their phase. The largest gain was 0.09 J/m², or 8% of their mean surface energy. The records give the forms so found, but a film with no such start may have missed as much. With hydrogen on the faces, the levels depend on which of several nearly tied arrangements is lowest. In 33 of our first 94 watered films with several forms, those within 0.1 eV of each other differed by over 0.5 eV in the vacuum's step, and by up to 1.9 eV, or 30% of an ionisation energy."], "members": [{"member": "n = 1", "r²SCAN+rVV10": 100.0}, {"member": "n = 2", "note": "It lies on another cut of the crystal than the one that breaks the fewest bonds, on which it ended higher or left its phase. Its cut leaves part of a rumpled layer on each face, so each of its layers here joins parts of two. Like films may lie on either cut, and a difference between them can be mainly due to that. The bare film that its change counts from lies on another cut of the crystal, so that change includes rearranging the film from one cut to the other.", "r²SCAN+rVV10": 100.0}]}]}